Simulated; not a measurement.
{"formula": "SrIn6Sn5", "space_group": "Immm", "property": "plasma frequency and Fermi velocity", "method": {"name": "r²SCAN", "program": "The DFT code and BoltzTraP2 26.3.1", "known_error": "In our tests on 28 metals, its plasma frequencies missed the measured ones by 13% in the median and were mostly too high, most of all in the magnets Fe and FeSn, at 1.7 and 2.6 times the measured."}, "notes": ["BoltzTraP2 interpolated the bands from 5375 irreducible k-points. The sums over the Fermi surface are at 300 K, without spin–orbit coupling. The plasma frequency is Drude's, unscreened. All electrons are taken to have one mean free path λ, which isn't calculated. Correlations that make electrons heavier are left out.", "The remaining notes are on the crystal's structure and ground state.", "r²SCAN puts grey tin, the reference for Sn, about 0.1 eV per atom too far below white tin, the metal (against the real difference in Mehl et al., arXiv:2010.07168). So a metal's formation energy can be about 0.1 eV too high for each Sn atom, as our fit to measured intermetallics also finds, with a wide scatter. That changes its energy above the hull only where elemental Sn is a competing phase."], "values": {"plasma_frequency_eV": 5.31, "rms_fermi_velocity_1e5_m_per_s": 7.68, "resistivity_times_mean_free_path_1e-16_ohm_m2": 14.6, "lowest_plasma_frequency_eV": 4.8, "highest_plasma_frequency_eV": 5.88, "resistivity_times_mean_free_path_along_best_axis_1e-16_ohm_m2": 12.0, "resistivity_times_mean_free_path_along_worst_axis_1e-16_ohm_m2": 18.5}, "structure": {"cell": {"a": 4.387, "b": 10.287, "c": 14.745}, "sites": [["Sr", "2a", 0, 0, 0], ["In", "4h", 0, 0.2321, 0.5], ["In", "8l", 0, 0.2477, 0.1691], ["Sn", "2d", 0.5, 0, 0.5], ["Sn", "4i", 0, 0, 0.3432], ["Sn", "4j", 0.5, 0, 0.1914]], "relaxed_in": "r²SCAN", "starting_structure": "a calculated one from the Alexandria database"}, "ground_state": {"method": "r²SCAN", "program": "dft", "energy_above_hull_meV_per_atom": 117, "magnetic_order": "none"}, "notes_on_the_results": {"notes": ["The plasma frequency is 5.88 eV along a, 5.18 along b and 4.80 along c, with a root mean square of 5.31. On their own k-mesh, these sums have 0.51 states per eV and atom at the Fermi level.", "The resistivity times λ is 12.0 × 10⁻¹⁶ Ω m² along a, 14.8 along b and 18.5 along c, with a harmonic mean of 14.6."]}, "run_times": {"this_property": ["r²SCAN single point with band energies, 14 runs (12 atoms, 135 k-points): from 13 s (bands at 54 k-points) to 98 s (bands at 1,792 k-points) on 16 vCPUs (AMD EPYC), summing to 11 min.", "BoltzTraP2, band interpolation and Boltzmann transport, 5 runs (12 atoms): from 7 s (8 bands, 54 irreducible k-points) to 38 s (9 bands, 2,022 irreducible k-points) on 4 vCPUs (AMD EPYC), summing to 77 s.", "BoltzTraP2, band interpolation and Boltzmann transport (12 atoms, 9 bands, 5,375 irreducible k-points): 2.0 min on 32 vCPUs (AMD EPYC).", "Together these used 4.1 vCPU-hours."]}}